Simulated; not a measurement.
{"formula": "Ta5MnRu4", "space_group": "P4/mmm", "property": "plasma frequency and Fermi velocity", "method": {"name": "r²SCAN", "program": "The DFT code and BoltzTraP2 26.3.1", "known_error": "In our tests on 28 metals, its plasma frequencies missed the measured ones by 13% in the median and were mostly too high, most of all in the magnets Fe and FeSn, at 1.7 and 2.6 times the measured."}, "notes": ["BoltzTraP2 interpolated the bands from 16665 irreducible k-points. The sums over the Fermi surface are at 300 K, without spin–orbit coupling. The plasma frequency is Drude's, unscreened. All electrons are taken to have one mean free path λ, which isn't calculated. Correlations that make electrons heavier are left out.", "These are the figures of the magnetic order that is given, and can change much with that order."], "caution": "The crystal's structure or ground state is in some doubt; see the notes after the results.", "structure": {"cell": {"a": 3.052, "c": 16.569}, "sites": [["Ta", "1a", 0, 0, 0], ["Ta", "2g", 0, 0, 0.205], ["Ta", "2g", 0, 0, 0.408], ["Mn", "1d", 0.5, 0.5, 0.5], ["Ru", "2h", 0.5, 0.5, 0.0969], ["Ru", "2h", 0.5, 0.5, 0.3122]], "relaxed_in": "r²SCAN", "starting_structure": "a calculated one from the Alexandria database"}, "values": {"plasma_frequency_eV": 4.35, "rms_fermi_velocity_1e5_m_per_s": 3.77, "resistivity_times_mean_free_path_1e-16_ohm_m2": 11.5, "lowest_plasma_frequency_eV": 3.27, "highest_plasma_frequency_eV": 4.81, "resistivity_times_mean_free_path_along_best_axis_1e-16_ohm_m2": 9.86, "resistivity_times_mean_free_path_along_worst_axis_1e-16_ohm_m2": 17.0}, "ground_state": {"method": "r²SCAN", "program": "dft", "energy_above_hull_meV_per_atom": 69, "magnetic_order": "antiferromagnetic", "kind_of_order_is_decided_in_this_method": false}, "notes_on_the_results": {"notes": ["The plasma frequency is 4.81 eV in the ab plane and 3.27 along c, with a root mean square of 4.35. On their own k-mesh, these sums have 0.79 states per eV and atom at the Fermi level.", "The resistivity times λ is 9.86 × 10⁻¹⁶ Ω m² in the ab plane and 17.0 along c, with a harmonic mean of 11.5.", "The remaining notes are on the crystal's structure and ground state.", "The magnetic order is undecided, since the lowest states are too close to rank with confidence. DFT often gives a metal weak moments that the real one lacks, so this one's may not be real."]}, "run_times": {"this_property": ["r²SCAN single point with band energies, 119 runs (20 atoms, 288 k-points, spin-polarised): from 53 s (bands at 42 k-points) to 2.8 min (bands at 297 k-points) on 16 vCPUs, summing to 3.4 h.", "BoltzTraP2, band interpolation and Boltzmann transport, 5 runs (20 atoms, 42 bands): from 8 s (42 irreducible k-points) to 31 s (1,221 irreducible k-points) on 4 vCPUs (AMD EPYC), summing to 73 s.", "BoltzTraP2, band interpolation and Boltzmann transport, 3 runs (20 atoms, 42 bands): from 78 s (3,267 irreducible k-points) to 32 min (16,665 irreducible k-points) on 32 vCPUs (AMD EPYC), summing to 40 min.", "Together these used 77 vCPU-hours."]}}